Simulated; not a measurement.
{"formula": "FeAlTeO6", "space_group": "P-31c", "property": "phonon spectrum", "method": {"name": "harmonic phonons by finite displacements in r²SCAN+U", "program": "The DFT code for the forces and phonopy 4.13 for the interpolation, with our own scripts for the force constants and sums", "known_error": "In our tests of r²SCAN on magnetic insulators, mostly with a U, the highest optical frequency at Γ, without any longitudinal shift, was typically 1% from the measured one and at worst 35% (17 crystals), and the entropy, which lacks the spins' part, up to 22% too low (4)."}, "notes": ["The force constants are from frozen waves at 4 distinct wavevectors, on a superlattice that is at least 9 Å across.", "The LO–TO splitting is from Born charges and ε∞ found by perturbation theory with PBEsol+U, on the crystal as relaxed in PBEsol+U, with a U of 3.5 eV on Fe, so the longitudinal modes and the highest frequency are less sure than the rest.", "On a superlattice under 10 Å across the displacements may be off by 5% or more, since it has few of the long waves on which they rest.", "The sums over the modes are given whether or not the crystal survives to each temperature, and leave out anharmonicity, thermal expansion and the spins' part.", "An instability between the calculated wavevectors could be missed, as could a weak one to a uniform strain.", "The Debye temperature is that of a Debye spectrum with the same mean frequency, and can lie far from the usual one, which rests on the sound waves.", "The dispersion's lines are in the reciprocal axes of the conventional cell, and run from Γ up to the wave that doubles the primitive cell. A point with * is interpolated, which is least sure for the lowest branches, and can make a real mode imaginary. At ζ = 0 the longitudinal modes have their shift for that direction. On a superlattice under 10 Å across, a low mode with * can be off by half or more, as one was in our test of HfVGe.", "The values leave out spin–orbit coupling.", "The remaining notes are on the crystal's structure and ground state.", "In our tests on oxides, the gap in r²SCAN with a U missed measured ones by 0.5 eV on average, and was about as often too wide as too narrow.", "r²SCAN+U can choose the wrong magnetic order, or give one to a crystal that really has none."], "structure": {"cell": {"a": 4.926, "c": 8.771}, "sites": [["Fe", "2b", 0, 0, 0], ["Al", "2c", "1/3", "2/3", 0.25], ["Te", "2d", "2/3", "1/3", 0.25], ["O", "12i", 0.0036, 0.3493, 0.1323]], "relaxed_in": "r²SCAN+U (U = 2.5 eV on Fe)", "starting_structure": "a calculated one from the Alexandria database"}, "values": {"has_imaginary_modes": false, "highest_frequency_cm-1": 778, "optical_frequencies_at_gamma_cm-1": [127, 127, 167, 191, 191, 220, 226, 226, 226, 241, 270, 270, 281, 331, 331, 359, 367, 367, 393, 393, 406, 419, 431, 431, 436, 436, 464, 479, 479, 481, 481, 524, 550, 550, 567, 576, 576, 597, 597, 610, 610, 614, 629, 631, 677, 677, 697, 697, 717, 725, 777], "frequencies_at_zone_boundary_cm-1": {"A": [80, 80, 80, 80, 122, 122, 213, 213, 213, 213, 221, 221, 296, 296, 296, 296, 301, 301, 377, 377, 384, 384, 384, 384, 435, 435, 435, 435, 450, 450, 480, 480, 480, 480, 560, 560, 560, 560, 576, 576, 605, 605, 605, 605, 624, 624, 688, 688, 688, 688, 721, 721, 775, 775], "M": [112, 139, 144, 158, 165, 173, 192, 206, 215, 221, 221, 224, 258, 259, 292, 304, 313, 317, 325, 349, 357, 371, 372, 379, 396, 411, 444, 444, 453, 457, 484, 498, 502, 508, 510, 531, 561, 563, 582, 583, 605, 625, 627, 631, 650, 653, 656, 660, 668, 674, 725, 741, 746, 760], "L": [132, 132, 145, 145, 169, 169, 198, 198, 218, 218, 228, 228, 247, 247, 289, 289, 332, 332, 338, 338, 356, 356, 382, 382, 401, 401, 433, 433, 465, 465, 493, 493, 501, 501, 526, 526, 565, 565, 580, 580, 608, 608, 626, 626, 655, 655, 660, 660, 672, 672, 733, 733, 752, 752]}, "dispersion_cm-1": {"(ζ, 0, 0)": {"ζ = 0": [0, 0, 0, 127, 127, 167, 191, 192, 220, 226, 226, 241, 256, 270, 276, 281, 331, 331, 359, 367, 393, 393, 395, 406, 419, 431, 436, 436, 443, 464, 479, 479, 481, 490, 524, 550, 567, 576, 576, 597, 597, 609, 610, 614, 629, 631, 669, 677, 677, 697, 717, 725, 762, 777], "ζ = 1/4*": [83, 89, 138, 141, 149, 158, 194, 197, 210, 219, 228, 234, 250, 258, 280, 285, 319, 329, 336, 367, 376, 383, 389, 399, 421, 425, 436, 438, 439, 446, 489, 492, 498, 502, 518, 535, 561, 567, 567, 596, 603, 609, 623, 632, 637, 647, 660, 670, 675, 681, 724, 729, 762, 762], "ζ = 1/2": [112, 139, 144, 158, 165, 173, 192, 206, 215, 221, 221, 224, 258, 259, 292, 304, 313, 317, 325, 349, 357, 371, 372, 379, 396, 411, 444, 444, 453, 457, 484, 498, 502, 508, 510, 531, 561, 563, 582, 583, 605, 625, 627, 631, 650, 653, 656, 660, 668, 674, 725, 741, 746, 760]}, "(ζ, ζ, 0)": {"ζ = 0": [0, 0, 0, 127, 127, 167, 191, 192, 220, 226, 226, 241, 256, 270, 276, 281, 331, 331, 359, 367, 393, 393, 395, 406, 419, 431, 436, 436, 443, 464, 479, 479, 481, 490, 524, 550, 567, 576, 576, 597, 597, 609, 610, 614, 629, 631, 669, 677, 677, 697, 717, 725, 762, 777], "ζ = 1/3*": [136, 136, 148, 159, 173, 173, 194, 194, 205, 211, 234, 234, 261, 261, 276, 301, 301, 303, 338, 338, 369, 369, 394, 394, 406, 417, 429, 429, 455, 462, 473, 473, 509, 511, 511, 515, 568, 570, 577, 577, 621, 621, 622, 644, 644, 646, 655, 655, 677, 677, 736, 736, 745, 755], "ζ = 1/2": [112, 139, 144, 158, 165, 173, 192, 206, 215, 221, 221, 224, 258, 259, 292, 304, 313, 317, 325, 349, 357, 371, 372, 379, 396, 411, 444, 444, 453, 457, 484, 498, 502, 508, 510, 531, 561, 563, 582, 583, 605, 625, 627, 631, 650, 653, 656, 660, 668, 674, 725, 741, 746, 760]}, "(0, 0, ζ)": {"ζ = 0": [0, 0, 0, 127, 127, 167, 191, 191, 226, 226, 226, 241, 270, 270, 281, 288, 331, 331, 367, 367, 374, 393, 393, 406, 419, 431, 431, 436, 436, 464, 479, 479, 481, 481, 550, 550, 567, 576, 576, 586, 597, 597, 610, 610, 614, 629, 677, 677, 697, 697, 717, 725, 752, 777], "ζ = 1/4*": [41, 41, 66, 112, 112, 157, 200, 200, 223, 223, 224, 228, 277, 277, 293, 294, 319, 319, 373, 374, 374, 391, 391, 391, 433, 433, 433, 436, 436, 460, 480, 480, 481, 481, 552, 552, 570, 570, 570, 583, 600, 600, 609, 609, 618, 628, 681, 681, 695, 695, 718, 723, 761, 778], "ζ = 1/2": [80, 80, 80, 80, 122, 122, 213, 213, 213, 213, 221, 221, 296, 296, 296, 296, 301, 301, 377, 377, 384, 384, 384, 384, 435, 435, 435, 435, 450, 450, 480, 480, 480, 480, 560, 560, 560, 560, 576, 576, 605, 605, 605, 605, 624, 624, 688, 688, 688, 688, 721, 721, 775, 775]}}, "density_of_states": {"bin_width_cm-1": 40, "percent_of_modes": [0, 0, 2, 6, 6, 8, 5, 5, 6, 7, 7, 5, 8, 3, 7, 8, 10, 1, 6, 1]}, "mean_frequency_cm-1": 433, "mean_frequency_by_element_cm-1": {"Fe": 223, "Al": 425, "Te": 264, "O": 498}, "debye_temperature_of_the_mean_frequency_K": 831, "widest_gap_cm-1": 20, "branch_groups": [{"branches": 50, "range_cm-1": [0, 697], "kinetic_energy_percent": {"O": 65, "Fe": 12, "Te": 12, "Al": 12}}, {"branches": 4, "range_cm-1": [717, 778], "kinetic_energy_percent": {"O": 90}}], "zero_point_energy_meV_per_atom": 80.5, "vibrational_free_energy_meV_per_atom": {"50 K": 80, "100 K": 80, "200 K": 74, "298 K": 63, "600 K": -5, "1000 K": -149}, "vibrational_entropy_J_per_K_mol_atoms": {"50 K": 0.4, "100 K": 2.3, "200 K": 8.2, "298 K": 14.1, "600 K": 28.3, "1000 K": 40.3}, "isochoric_heat_capacity_J_per_K_mol_atoms": {"50 K": 1.2, "100 K": 4.9, "200 K": 12.5, "298 K": 17.3, "600 K": 22.5, "1000 K": 24.0}, "isochoric_specific_heat_at_298_K_J_per_g_K": 0.508, "mean_on_site_force_constant_N_per_m": {"Fe": 188, "Al": 325, "Te": 772, "O": 259}, "rms_displacement_along_one_axis_at_298_K_Å": {"Fe": 0.063, "Al": 0.06, "Te": 0.049, "O": 0.065}, "rms_displacement_along_one_axis_at_0_K_Å": {"Fe": 0.039, "Al": 0.043, "Te": 0.027, "O": 0.05}, "rms_displacement_by_axis_at_298_K_Å": {"Fe": {"c": 0.061, "perpendicular to c": 0.064}, "Al": {"c": 0.068, "perpendicular to c": 0.055}, "Te": {"c": 0.053, "perpendicular to c": 0.046}, "O": {"c": 0.068, "perpendicular to c": 0.064}}}, "ground_state": {"method": "r²SCAN+U", "program": "dft", "energy_above_hull_meV_per_atom": 70, "magnetic_order": "antiferromagnetic"}, "notes_on_the_results": {"notes": ["The optical frequencies at Γ are without the shift of the longitudinal modes, which takes none above the highest.", "The zone's boundary is listed only where a wave doubles the cell. The softest mode there has 45% of its kinetic energy on Te, 31% on O and 16% on Fe, and moves the atoms mostly perpendicular to c.", "The forces are those of its calculated antiferromagnetic order at 0 K."]}, "run_times": {"this_property": ["r²SCAN+U single point, 48 runs (spin-polarised): from 12 s (18 atoms, 192 k-points) to 2.7 min (36 atoms, 96 k-points) on 16 vCPUs, summing to 58 min.", "PBEsol+U single point (18 atoms, 75 k-points, spin-polarised): 10 s on 4 vCPUs (Intel Xeon).", "PBEsol+U single point (18 atoms, 320 k-points, spin-polarised): 14 s on 16 vCPUs (Intel Xeon).", "PBEsol+U relaxation (18 atoms, 75 k-points, spin-polarised, 6 steps): 11 s on 16 vCPUs (Intel Xeon).", "PBEsol+U single point with band energies, 2 runs (18 atoms, 320 k-points, spin-polarised): 10 s (bands at 101 k-points) and 32 s (bands at 94 k-points) on 16 vCPUs.", "PBEsol+U DFPT permittivity and Born charges with their ground state (18 atoms, 75 k-points, further k-points of its own for the field's response, spin-polarised): 37 s on 16 vCPUs (Intel Xeon).", "phonopy, phonon spectrum and thermal properties from given force constants (18 atoms): 6 s on 4 vCPUs (AMD EPYC).", "phonopy, phonon density of states from given force constants (18 atoms): 3 s on 4 vCPUs (AMD EPYC).", "phonopy, phonon dispersion from given force constants (18 atoms): 2 s on 4 vCPUs (AMD EPYC).", "Together these used 16 vCPU-hours."]}}